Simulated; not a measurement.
{"material": "amorphous Sb₂₂As₂₀S₃₂Se₂₆", "family": "infrared chalcogenide glasses", "design": {"base": "S", "second": "As", "second_percent": 20, "third": "Se", "third_percent": 26, "fourth": "Sb", "fourth_percent": 22}, "nominal_atomic_percent": {"As": 20.0, "S": 32.0, "Sb": 22.0, "Se": 26.0}, "method": "One cell of this glass, which learned potentials quenched from the melt and DFT then relaxed. One cell's values scatter about the glass's. The melts were cooled under a load, which was chosen to bring six trial glasses near their measured densities. So fast a quench leaves more disorder than a real glass has, and the composition may really crystallise or unmix. VASP then calculated the cells in r²SCAN+rVV10 at one k-point, without spin. A learned potential proposes how the ions follow a strain or a field, and directions in which it slides are pinned. That can leave one cell's modulus a fifth too high. The moduli are Voigt's averages, an upper bound. Neighbours are counted within 0.4 Å of the sum of their covalent radii but not across four-membered rings, and their means are over the atoms. The mean bond length averages each kind of bond's median. The formation energy is from the elements' crystals and molecules, with no correction. The electrons' responses are plain r²SCAN's. The spectrum is of independent electrons on a finer mesh, with the empty bands raised by HSE06's shift. Tauc's line is fitted where α is 100,000 to 400,000 per cm. The index is at 1550 nm, from that spectrum alone. The index leaves out the defects' absorption, below the Tauc gap or under 0.25 eV in r²SCAN. A nearly gapless cell's index can be a fifth from the others'.", "check_against_measurements": {"summary": "Against measurements on chalcogenide films and glasses, this method's mean error, and its root-mean-square error in a change, were: density 3% low and 4% (32 cases, and 1 with no value); Young's modulus 14% low and 20% (32 cases); index 7% high and 11% (18 cases); dielectric constant κ 4% high and 24% (8 cases, and 2 with no value); Tauc gap 22% low and 29% (27 cases). Over amorphous materials of all sorts, they were 1% high and 2% for 50 bond lengths, and 1% high and 13% for 53 coordination numbers. Between like materials the Tauc gap did no better than predicting no change. There were too few cases to judge dielectric constant κ. No formation energy or thermal conductivity was compared.", "properties": {"density": {"bar": "met", "least_change_taken_as_resolved": "10%"}, "Young's modulus": {"bar": "missed, with an error in a change of 20%, against a bar of 13% and 44% for predicting no change", "least_change_taken_as_resolved": "22%"}, "refractive index": {"bar": "missed, with an error in a change of 11%, against a bar of 3.5% and 22% for predicting no change", "least_change_taken_as_resolved": "13%"}, "mean bond length": {"bar": "missed, with an error in a change of 2.7% among films, against a bar of 2% and 22% for predicting no change", "least_change_taken_as_resolved": "4%"}, "mean coordination number": {"bar": "missed, with an error in a change of 13% (15% among films), against a bar of 10% and 69% for predicting no change", "least_change_taken_as_resolved": "17%"}}, "failed": {"Tauc gap, between like materials": "an error in a change of 29%, against a bar of 9% and 24% for predicting no change"}}, "atoms_in_the_cell": {"As": 20, "S": 32, "Sb": 22, "Se": 26}, "density_g_per_cm3": 4.278, "youngs_modulus_gpa": 18.37, "mean_coordination": 2.52, "mean_bond_length_angstrom": 2.473, "formation_energy_ev_per_atom": -0.121, "bulk_modulus_gpa": 15.048, "shear_modulus_gpa": 7.084, "failures": [], "structure_from_the_learned_potential": {"cubic_cell_side_angstrom": 14.157, "positions_angstrom": {"As": [[9.417, 4.794, 3.24], [7.793, 10.291, 13.338], [13.769, 9.687, 8.707], [10.473, 10.802, 10.112], [7.579, 4.234, 5.968], [12.557, 8.648, 0.799], [11.966, 9.802, 4.297], [3.546, 0.203, 0.569], [9.408, 8.076, 1.843], [3.711, 11.496, 9.33], [4.347, 4.859, 4.799], [6.007, 10.768, 9.996], [5.626, 9.736, 12.195], [7.308, 12.802, 10.457], [13.229, 12.564, 5.964], [6.471, 7.719, 10.942], [9.744, 13.362, 5.159], [14.148, 2.639, 7.582], [10.3, 3.025, 1.687], [12.192, 2.448, 4.419]], "S": [[14.052, 12.571, 11.597], [9.241, 9.069, 10.626], [12.042, 4.287, 0.916], [0.372, 1.013, 9.096], [13.515, 4.314, 4.735], [13.952, 10.714, 4.842], [6.07, 1.337, 12.532], [11.092, 13.849, 3.466], [3.142, 13.198, 10.707], [1.11, 8.714, 7.317], [1.571, 9.055, 2.096], [3.251, 7.894, 13.451], [7.822, 6.891, 12.553], [5.433, 3.689, 6.46], [5.591, 5.16, 0.551], [11.082, 12.035, 6.454], [2.645, 5.628, 5.888], [10.663, 5.637, 6.635], [7.987, 0.793, 1.709], [1.711, 1.962, 6.343], [0.717, 7.155, 10.755], [4.617, 9.091, 7.318], [13.528, 9.523, 13.118], [1.506, 1.191, 0.319], [3.109, 12.671, 6.077], [8.296, 6.122, 1.817], [8.236, 8.455, 7.072], [5.068, 10.337, 3.977], [7.594, 3.572, 3.783], [9.119, 1.927, 10.543], [0.257, 3.997, 12.601], [2.466, 11.537, 13.429]], "Sb": [[5.464, 11.909, 5.83], [9.829, 7.251, 8.644], [0.058, 11.769, 13.919], [6.706, 2.225, 10.293], [3.521, 9.858, 0.753], [6.255, 7.146, 7.366], [0.958, 1.629, 12.099], [11.921, 13.803, 11.45], [12.854, 6.712, 6.441], [2.537, 7.668, 9.077], [10.018, 3.524, 8.701], [3.715, 8.566, 5.055], [9.267, 12.832, 1.802], [13.962, 4.964, 10.288], [1.447, 3.135, 4.163], [3.48, 0.266, 4.365], [11.622, 3.361, 12.837], [3.538, 3.873, 0.284], [6.588, 4.798, 12.525], [2.974, 0.82, 9.034], [8.268, 0.592, 13.389], [1.271, 7.187, 0.501]], "Se": [[5.822, 6.953, 4.667], [2.401, 5.381, 2.069], [12.049, 0.746, 13.777], [13.936, 1.274, 3.294], [11.852, 10.613, 1.966], [12.777, 7.534, 3.933], [13.966, 12.03, 8.23], [4.759, 5.996, 11.029], [9.03, 3.362, 13.807], [8.12, 5.238, 9.21], [11.601, 5.672, 10.918], [12.177, 1.535, 6.687], [11.84, 9.015, 7.359], [6.236, 0.061, 8.843], [3.144, 2.611, 10.919], [8.499, 11.614, 3.972], [8.571, 2.281, 6.89], [6.005, 14.003, 4.387], [2.522, 9.8, 10.57], [4.536, 2.044, 1.863], [6.927, 12.339, 0.107], [7.325, 9.19, 1.288], [10.421, 11.885, 12.311], [10.531, 7.989, 13.874], [2.813, 12.921, 2.361], [9.056, 12.364, 8.884]]}}, "structure_relaxed_by_dft": {"cubic_cell_side_angstrom": 14.123, "positions_angstrom": {"As": [[9.358, 4.681, 3.245], [7.759, 10.205, 13.286], [13.844, 9.706, 8.797], [10.531, 10.703, 9.964], [7.526, 4.213, 5.936], [12.533, 8.563, 0.825], [12.039, 9.668, 4.353], [3.409, 0.344, 0.642], [9.41, 7.991, 1.863], [3.691, 11.55, 9.258], [4.259, 4.78, 4.894], [5.97, 10.719, 9.93], [5.586, 9.686, 12.148], [7.333, 12.716, 10.398], [13.249, 12.509, 5.926], [6.445, 7.671, 10.869], [9.674, 13.195, 5.203], [13.992, 2.575, 7.521], [10.274, 2.918, 1.671], [11.963, 2.351, 4.48]], "S": [[13.992, 12.49, 11.466], [9.485, 8.835, 10.576], [11.945, 4.255, 0.85], [0.369, 1.087, 9.164], [13.285, 4.25, 4.845], [14.001, 10.62, 4.889], [6.079, 1.197, 12.396], [10.977, 13.699, 3.47], [3.167, 13.27, 10.642], [1.133, 8.702, 7.335], [1.615, 9.15, 2.115], [3.295, 7.987, 13.457], [7.814, 6.8, 12.454], [5.413, 3.698, 6.567], [5.477, 5.39, 0.625], [11.119, 11.897, 6.418], [2.517, 5.46, 5.986], [10.701, 5.68, 6.633], [8.011, 0.693, 1.674], [1.52, 1.802, 6.25], [0.787, 7.181, 10.788], [4.672, 9.104, 7.298], [13.512, 9.449, 13.101], [1.479, 1.557, 0.439], [3.238, 12.908, 6.181], [8.271, 6.045, 1.842], [8.358, 8.392, 7.023], [4.774, 10.425, 3.941], [7.498, 3.497, 3.777], [9.202, 1.871, 10.475], [0.092, 4.018, 12.451], [2.352, 11.692, 13.489]], "Sb": [[5.509, 11.927, 5.796], [9.953, 7.173, 8.578], [14.036, 11.754, 13.821], [6.775, 2.183, 10.224], [3.523, 9.995, 0.747], [6.309, 7.156, 7.364], [1.003, 1.679, 12.119], [11.895, 13.731, 11.167], [13.009, 6.637, 6.48], [2.61, 7.703, 9.119], [10.093, 3.444, 8.628], [3.656, 8.571, 5.073], [9.179, 12.626, 1.829], [14.025, 5.036, 10.131], [1.299, 3.184, 4.182], [3.612, 0.493, 4.423], [11.467, 3.386, 12.727], [3.44, 4.036, 0.401], [6.44, 4.78, 12.612], [2.963, 0.99, 9.023], [8.238, 0.474, 13.331], [1.298, 7.273, 0.543]], "Se": [[5.74, 6.891, 4.699], [2.346, 5.517, 2.243], [12.081, 0.827, 13.461], [13.703, 1.356, 3.22], [11.874, 10.518, 2.039], [12.941, 7.429, 3.983], [13.959, 12.033, 8.211], [4.739, 5.951, 10.927], [8.917, 3.241, 13.81], [8.257, 5.249, 9.21], [11.576, 5.737, 10.597], [12.03, 1.35, 6.76], [11.882, 8.915, 7.445], [6.32, 0.035, 8.763], [3.166, 2.734, 10.981], [8.438, 11.416, 4.032], [8.586, 2.281, 6.826], [6.087, 13.919, 4.251], [2.507, 9.892, 10.557], [4.621, 2.162, 1.782], [6.833, 12.234, 0.049], [7.357, 9.175, 1.32], [10.396, 11.807, 12.137], [10.487, 7.959, 13.843], [2.687, 13.112, 2.499], [9.027, 12.177, 8.763]]}}, "run_times": ["melt and quench on a learned NEP in LAMMPS, and an anneal on PET-MAD-S 1.6, 6 runs (100 atoms): 773 to 1,222 s each on 4 vCPUs (AMD EPYC, Intel Xeon).", "r²SCAN+rVV10 relaxation in VASP, 6 runs (100 atoms): 381 to 1,585 s each on 16 vCPUs (AMD EPYC, Intel Xeon).", "r²SCAN response to a field in VASP, 4 runs (100 atoms): 1,327 to 2,372 s each on 16 vCPUs (AMD EPYC).", "r²SCAN+rVV10 force constants in VASP, 4 runs (100 atoms): 417 to 1,131 s each on 16 vCPUs (AMD EPYC, Intel Xeon).", "r²SCAN+rVV10 elastic constants in VASP, 6 runs (100 atoms): 644 to 1,311 s each on 16 vCPUs (AMD EPYC).", "HSE06 levels in VASP, 4 runs (100 atoms): 159 to 230 s each on 16 vCPUs (AMD EPYC).", "r²SCAN optical spectrum in VASP, 4 runs (100 atoms): 390 to 714 s each on 16 vCPUs (AMD EPYC, Intel Xeon)."]}